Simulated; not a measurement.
{"fragment": "CF3C(O)2CC(CF3)O", "formula": "C5O3F6", "face": "Ir(100)", "about": "Part of a network of reactions for the thermal atomic layer deposition of Ir on itself. The slab was cut from the crystal at rev-vdW-DF2's lattice (a = 3.859 Å), and is 7.7 Å thick, with its lowest 60% of atoms held. In rev-vdW-DF2 its surface energy is 22% above that of the lowest face that was tried, (111). In rev-vdW-DF2's tests of this slab with Cl, CO and an adatom, a finer k-mesh than the energies' moved an energy of adsorption by up to 0.009 eV (0.5%), a wider cell (where the site was the same) by 0.02 eV (0.9%), and more held layers by 0.06 eV (3.3%), where the percentages are of those energies' mean size. This face is as it was cut. A real clean Ir(100) takes on a denser, nearly hexagonal top layer, which many adsorbates undo, and which wasn't calculated.", "method": "Plane-wave PAW DFT. rev-vdW-DF2 made the structures and vibrations, from starts that learned potentials proposed, and r²SCAN+rVV10, optB88-vdW and RPBE are single points on those structures. optB88-vdW is close kin to rev-vdW-DF2, so their agreement shows little, and RPBE has no dispersion, so it binds large fragments too weakly. A star marks what is adsorbed. Each fragment is alone in its cell on a clean face, where a film that grows is crowded and rough. Energies are electronic, with no zero-point energy unless they say so. The slab is Ir125, with its lowest 75 atoms held, in a cell of 1.86 nm² by 25 Å, with a dipole correction. Its k-mesh is 2×2 shifted for structures and 3×3 shifted for energies, which are extrapolated from a Gaussian smearing of 0.2 eV. Each energy had a search for lower electronic states. rev-vdW-DF2's also tested for a magnet, and the other methods have spin only where it found one. Free molecules and solids were relaxed in rev-vdW-DF2 too, in cells and meshes of their own, and each method has one cutoff for them and the slab. Atoms count as bonded within 1.22 times the sum of their covalent radii plus 0.1 Å, and hollows of different stacking aren't told apart. Wavenumbers are with the slab held still, so by the reduced mass the stretch of a bond to one of its atoms is too low, by up to about half where that atom is much the lighter.", "search": "The learned potential PET-MAD relaxed 112 starts, which were made by docking it at random sites. It then tried 96 changes to the lowest. Another learned potential relaxed 144 more starts. DFT relaxed 4 of the proposed structures.", "known_errors": ["Against 9 binding energies of H, O and small molecules on Ru, Rh and Ir, derived from measurements, the mean absolute error was 0.33 eV (29% of the mean size) in rev-vdW-DF2, 0.49 (43%) in r²SCAN+rVV10, 0.33 (29%) in optB88-vdW and 0.29 (25%) in RPBE. In rev-vdW-DF2, all of them were too strong. RPBE's error is mostly that of NH₃ and two alkanes, which it binds too weakly or not at all. In rev-vdW-DF2, 7 differences between them of over 0.2 eV (0.61 on average) were 25% off, and 100% had the right sign. So rev-vdW-DF2 missed our pass mark (0.2 eV and 25%, with differences under 50% off and 85% right in sign). Trends between faces are barely tested. No measured case had a halogen, a precursor or a large ligand, or was on Mo or a compound.", "A random 75 early fragments were searched again, about three times as hard and from another seed. In rev-vdW-DF2 that found a state over 0.1 eV lower (3% of a mean formation energy) in 6 of them, by at most 0.8 eV. The larger ones among them had had about 50 to 65 starts on PET-MAD, where later ones have 112."], "first_starts_that_became_something_else_on_PET-MAD": {"CF3C(O)CC(CF3)O* + O*": 17, "CF3C(O)C(O)C(CF3)O*": 11, "cyclo[C(C(CF3)(O))C(CF3)(O)O]*": 5, "cyclo[C(CF3)(O)CC(CF3)(O)O]*": 2, "others": 3}, "formation_energy_eV": {"reaction": "3 H2O(g) + 5 CH4(g) + 6 HF(g) → CF3C(O)2CC(CF3)O* + 16 H2(g)", "rev-vdW-DF2": 9.19, "r²SCAN+rVV10": 9.42, "optB88-vdW": 8.91, "RPBE": 12.98, "range": "4.07 eV, 40% of their mean size (0.51 eV without RPBE)", "signs": "agree"}, "in_rev-vdW-DF2": {"bonded": "O to 2 Ir (×2); C to 1 Ir; C to 2 Ir; O to 1 Ir", "bonds_to_the_slab_Å": {"O1–Ir(s)": [2.1, 2.22], "C2–Ir(s)": [2.39], "C3–Ir(s)": [2.05, 2.06], "O5–Ir(s)": [2.07], "O6–Ir(s)": [2.02, 2.12]}, "own_bonds_Å": {"O1–C2": 1.37, "C2–C3": 1.43, "C3–C4": 1.55, "C4–O5": 1.33, "C4–O6": 1.53, "C4–C7": 1.56, "C7–F8": 1.34, "C7–F9": 1.35, "C7–F10": 1.35, "C2–C11": 1.54, "C11–F12": 1.35, "C11–F13": 1.35, "C11–F14": 1.35}, "bader_charge_e": -1.6, "bader_charges_e": {"O1": -0.96, "C2": 0.51, "C3": -0.23, "C4": 1.02, "O5": -1.0, "O6": -0.81, "C7": 1.8, "F8": -0.62, "F9": -0.62, "F10": -0.62, "C11": 1.8, "F12": -0.61, "F13": -0.63, "F14": -0.63}, "work_function_eV": {"clean": 5.81, "with_it": 6.06}, "d_band_centre_of_the_bonded_atoms_when_clean_eV": -2.03, "largest_move_of_a_slab_atom_Å": 0.22, "wavenumbers_cm-1": "52 62 64 71 85 114 152 160 181 199 208 260 287 341 372 387 420 453 472 478 495 515 530 554 565 614 659 669 697 738 755 837 997 1049 1084 1109 1121 1136 1142 1186 1232 1331", "poses_and_their_eV_above_it_on_the_structures_mesh": [["O to 2 Ir (×2); C to 1 Ir; C to 2 Ir; O to 1 Ir", 0.0], ["O to 2 Ir; C to 1 Ir; C to 2 Ir; O to 1 Ir (×2)", 0.1], ["O to 1 Ir (×2); C to 1 Ir; C to 2 Ir; O to 2 Ir", 0.11], ["O to 2 Ir (×3); C to 1 Ir; C to 2 Ir", 0.3]], "structure_Å": "O1 0.00 0.00 1.63; C2 -1.21 -0.55 1.95; C3 -2.43 0.07 1.57; C4 -3.81 0.27 2.26; O5 -4.76 -0.64 2.04; O6 -4.07 1.60 1.57; C7 -3.81 0.67 3.77; F8 -3.71 -0.40 4.57; F9 -2.77 1.50 4.03; F10 -4.95 1.32 4.06; C11 -1.07 -1.51 3.14; F12 -0.91 -0.80 4.28; F13 0.00 -2.33 3.02; F14 -2.17 -2.28 3.28; Ir(s) 0.28 -1.35 0.04; Ir(s) 0.22 1.57 0.07; Ir(s) -2.46 -1.34 0.06; Ir(s) -2.47 1.59 0.19; Ir(s) -5.22 -1.22 0.11; Ir(s) -5.37 1.56 0.03"}, "run_times": ["a search for a fragment's poses with the learned potential PET-MAD (139 atoms): 1,340 s on 16 vCPUs (AMD EPYC).", "relaxations with a learned potential, and not DFT (139 atoms): 45 s on one shared H100.", "rev-vdW-DF2 relaxation of a slab, 5 runs (125 to 139 atoms): 186 to 647 s each on 16 vCPUs (AMD EPYC, Intel Xeon).", "a run of the DFT code that needed more memory, 2 runs (125 to 139 atoms): 263 to 450 s each on 16 vCPUs (AMD EPYC, Intel Xeon).", "rev-vdW-DF2 single point on a slab, with a search for lower electronic states, 2 runs (125 to 139 atoms): 863 to 994 s each on 32 vCPUs (Intel Xeon).", "r²SCAN+rVV10 single point on a slab, with a search for lower electronic states, 2 runs (125 to 139 atoms): 405 to 783 s each on 16 vCPUs (AMD EPYC).", "optB88-vdW single point on a slab, with a search for lower electronic states, 2 runs (125 to 139 atoms): 155 to 321 s each on 16 vCPUs (AMD EPYC).", "RPBE single point on a slab, with a search for lower electronic states, 2 runs (125 to 139 atoms): 142 to 231 s each on 16 vCPUs (AMD EPYC, Intel Xeon).", "rev-vdW-DF2 single point on a slab, with a search for lower electronic states (125 atoms): 291 s on 16 vCPUs (Intel Xeon).", "rev-vdW-DF2 force constants of an adsorbate by finite differences in the DFT code, 3 runs (139 atoms): 1,308 to 1,671 s each on 16 vCPUs (AMD EPYC)."]}